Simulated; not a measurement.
{"formula": "SrIr2P2", "space_group": "P3_221", "property": "surface energy and band edges", "of": {"face": "(0 0 0 1)", "termination": "half a plane of Ir, with P at 0.89 Å beneath it as cut"}, "method": {"name": "r²SCAN on a slab, with HSE06 for the band edges that are marked so", "program": "dft", "known_error": "In our tests on ten faces, ionisation energies were on average 0.4 eV off in HSE06 and 0.8 in r²SCAN, and up to 1.1 and 1.7 too low (MgO), and seven faces' affinities 0.3 and 0.4 eV off on average, and up to 0.9 and 1.2; the surface energy is untested."}, "notes": ["The band edges given are the crystal's own.", "The surface stress is rough: in our test on one face of a metal, it went from 0.8 to 1.9 N/m with the mesh and the thickness.", "The cut leaves half of one plane on each side, and a face that ends in a whole plane can have very different values.", "The slab is bare and stoichiometric. A learned potential (PET-OMat) chose its cut and starting positions, from which r²SCAN relaxed it, with its middle held. A reconstruction may have been missed.", "The remaining notes are on the crystal's structure and ground state.", "The ground state's two gaps alone don't show whether spin–orbit coupling has inverted the bands.", "With spin–orbit coupling a gap in r²SCAN is usually too narrow, unless the bands are inverted, so it needn't be nearer the real one than the gap without."], "caution": "Some of these results are doubtful; see the notes after them.", "structure": {"cell": {"a": 6.729, "c": 7.11}, "sites": [["Sr", "3a", 0.3997, 0, "2/3"], ["Ir", "3a", 0.8707, 0, "2/3"], ["Ir", "3b", 0.4902, 0, "1/6"], ["P", "6c", 0.1232, 0.7839, 0.0422]], "relaxed_in": "r²SCAN", "starting_structure": "a calculated one from the Materials Project", "slab": {"atoms": 90, "thickness_A": 21.3, "surface_cell": {"a": 6.73, "b": 11.66, "gamma": 90.0}}}, "values": {"surface_energy_J_per_m2": 1.45, "ionisation_energy_eV": 3.97, "electron_affinity_eV": 3.59, "ionisation_energy_hse06_eV": 4.07, "electron_affinity_hse06_eV": 3.45, "work_function_eV": 3.89, "gap_at_face_eV": 0.0, "tensile_surface_stress_averaged_over_directions_N_per_m": 0.7, "outer_atoms_move_out_from_slab_middle_A": {"Ir": -0.47}}, "ground_state": {"method": "r²SCAN", "program": "dft", "energy_above_hull_meV_per_atom": 0, "magnetic_order": "none"}, "notes_on_the_results": {"notes": ["The face has states of its own at the Fermi level. Moments or a larger reconstruction could open a gap and lower the energy.", "The band edges in HSE06 rest on its gap for the crystal, of 0.62 eV. In our tests on eight semiconductors of Ru or Ir, HSE06's gaps were 0.3 eV wider than measured on average, and r²SCAN's were the nearer in six.", "HSE06 was run on a mesh that is coarse for a slab with no gap, so its band edges are less sure.", "The cut breaks 10.2 Ir–P (2.27 to 2.41 Å) and 10.2 Sr–P (3.08 to 3.16 Å) bonds per nm², besides 2.5 Ir–Ir (2.81 Å) contacts, for the two new faces together.", "The values leave out spin–orbit coupling, which takes the crystal's gap from 0.38 to 0.28 eV, and can move both band edges. If it inverts the bands, the real face may have states that cross the gap.", "Another cut of this face gives 1.46 J/m², as the mean of its two sides.", "The remaining notes are on the crystal's structure and ground state.", "In r²SCAN, a gap as narrow as this crystal's is often half the real one, or less."]}, "run_times": {"this_property": ["The learned potential PET-OMat, first guess at the structure, which DFT may not use (15 atoms): 7 s on 4 vCPUs (AMD EPYC).", "The learned potential PET-OMat, screening and relaxations of candidate slabs, 4 runs (at most 128 atoms): from 65 s (1 face) to 6.2 min (13 faces) on 16 vCPUs, summing to 9.8 min.", "r²SCAN single point, 33 runs: from 16 s (30 atoms, 9 k-points, cell with vacuum) to 16 min (150 atoms, 30 k-points, cell with vacuum) on 16 vCPUs (AMD EPYC), summing to 2.0 h.", "r²SCAN single point, 3 runs (15 atoms): from 23 s (5×5×5 k-mesh) to 56 s (120 k-points) on 4 vCPUs (AMD EPYC), summing to 2.2 min.", "r²SCAN relaxation in a fixed cell, 18 runs (cell with vacuum): from 50 s (30 atoms, 16 k-points, 6 steps) to 12 min (150 atoms, 12 k-points, 6 steps) on 16 vCPUs (AMD EPYC), summing to 66 min.", "HSE06 single point with band energies (15 atoms, 4×4×4 k-mesh, bands at 4 k-points): 69 s on 16 vCPUs (AMD EPYC).", "r²SCAN single point with band energies, 2 runs (15 atoms, bands at 1 k-point): 14 s (4×4×4 k-mesh) and 18 s (100 k-points) on 4 vCPUs (AMD EPYC).", "HSE06 single point, 4 runs (cell with vacuum): from 6.2 min (30 atoms, 9 k-points) to 73 min (60 atoms, 6 k-points) on 16 vCPUs (AMD EPYC), summing to 2.0 h.", "HSE06 single point, 2 runs (90 atoms, 6 k-points, cell with vacuum): 55 min to 3.3 h each on 32 vCPUs.", "Together these used 220 vCPU-hours.", "These runs were for 6 cuts of its faces together."]}}